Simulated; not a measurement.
{"material": "amorphous C₈₁Si₁₉ at 2.140 g/cm³", "nominal_atomic_percent": {"C": 81.0, "Si": 19.0}, "how_its_cells_were_made": "Learned potentials (NEPs) cooled 6 melts of about 100 atoms (starting temperature 4000 to 4300 K) at 35 to 150 K/ps, at the stated density. Of several coolings of each, the amorphous one of lowest energy was annealed by the learned potential PET-MAD. The amorphous ones were 4 from NEP89. VASP, in r²SCAN+rVV10 without spin, then relaxed each glass's atoms at 0 K. Springs hindered gas molecules from forming while it was hot. The density is an input. So fast a quench leaves far more dangling bonds than a real film has, and the composition may really crystallise or unmix.", "cell": "Number 3 of 4. One cell's values scatter about the glass's.", "atoms_in_the_cell": {"C": 81, "Si": 19}, "structure": {"method": "A learned potential's quench, last relaxed in r²SCAN+rVV10 by our DFT code.", "cubic_cell_side_angstrom": 10.534, "positions_angstrom": {"C": [[1.03, 1.31, 1.63], [4.28, 7.28, 2.86], [6.75, 6.6, 9.69], [1.4, 5.89, 1.15], [0.24, 4.42, 7.21], [10.05, 9.19, 3.06], [4.26, 2.84, 4.42], [1.91, 4.9, 0.19], [8.6, 6.71, 2.52], [5.88, 6.63, 0.26], [6.05, 8.56, 7.39], [9.17, 1.93, 2.29], [3.54, 6.92, 1.76], [1.55, 7.75, 2.77], [1.12, 3.73, 0.01], [10.37, 2.14, 1.6], [6.19, 6.5, 4.12], [7.44, 2.74, 8.11], [7.78, 7.28, 1.56], [0.08, 8.73, 5.38], [0.1, 3.44, 1.0], [2.49, 2.92, 8.31], [0.37, 6.87, 6.95], [9.1, 8.38, 7.54], [7.98, 0.41, 3.72], [6.62, 3.95, 4.21], [3.61, 7.74, 4.03], [6.09, 2.66, 6.12], [8.81, 5.97, 7.93], [8.42, 7.83, 0.37], [8.59, 2.69, 8.56], [6.31, 3.17, 7.38], [10.13, 5.68, 7.3], [7.79, 10.37, 0.02], [3.26, 1.25, 5.83], [5.5, 6.88, 5.48], [6.23, 7.28, 6.81], [8.46, 3.02, 2.84], [5.45, 10.44, 9.93], [4.32, 7.78, 5.23], [5.54, 4.4, 7.82], [8.26, 9.49, 7.62], [6.13, 0.85, 1.62], [2.37, 8.89, 6.24], [7.35, 2.86, 3.72], [1.28, 2.76, 9.4], [3.02, 2.72, 5.28], [5.77, 1.42, 2.92], [3.01, 5.53, 6.46], [6.76, 10.03, 9.56], [4.82, 9.36, 7.04], [8.56, 10.18, 4.69], [8.73, 7.27, 8.42], [6.9, 1.43, 4.02], [5.7, 6.97, 2.88], [1.99, 1.43, 2.72], [2.15, 6.87, 1.85], [8.56, 0.52, 2.35], [3.17, 5.08, 10.09], [7.0, 9.31, 8.34], [0.1, 5.76, 1.64], [7.94, 7.34, 9.7], [2.25, 8.16, 3.93], [9.56, 9.97, 2.06], [9.99, 4.5, 1.66], [5.19, 0.67, 0.53], [10.01, 6.84, 2.29], [10.22, 8.1, 6.66], [1.55, 8.59, 5.09], [4.47, 2.01, 3.28], [9.75, 9.37, 4.45], [8.91, 4.33, 2.58], [8.2, 5.44, 3.11], [5.4, 3.6, 5.1], [7.05, 5.29, 3.91], [3.81, 8.66, 6.19], [3.32, 1.73, 2.38], [6.57, 1.33, 5.59], [7.45, 0.41, 1.27], [6.39, 6.95, 1.56], [0.18, 7.95, 2.67]], "Si": [[10.52, 1.21, 6.41], [2.89, 1.2, 7.69], [2.2, 6.94, 7.17], [4.07, 6.56, 0.08], [1.73, 1.49, 4.65], [3.76, 1.8, 0.54], [4.72, 5.12, 6.19], [4.0, 3.79, 9.14], [9.39, 9.39, 0.3], [2.1, 4.01, 6.71], [6.79, 5.86, 8.03], [1.28, 10.08, 7.42], [4.1, 10.02, 8.71], [1.67, 1.11, 10.42], [10.36, 2.87, 8.11], [0.93, 9.53, 9.66], [8.25, 0.37, 6.33], [2.79, 8.1, 9.29], [4.91, 0.48, 6.08]]}}, "density": {"method": "It's an input.", "g_per_cm3": 2.14}, "pressure": {"method": "The static pressure at that density, in r²SCAN+rVV10 by our DFT code.", "known_error": "It was within 1.5 GPa of VASP's in 19 films. It depends on the quench, and isn't a prediction of a deposited film's stress.", "gpa": -3.8}, "thermal_conductivity": {"method": "Calculated by the harmonic theory of Allen and Feldman, in r²SCAN+rVV10 without spin, by our plane-wave PAW DFT code. That relaxed the cell's atoms again at its volume, to 0.003 eV/Å, and found its force constants by perturbation theory, at 500 eV and the k-point (¼, ¼, ¼). They were interpolated to 4×4×4 wavevectors. The long-ranged forces of the Born charges are left out in this cell, where the filled and empty levels at that k-point, which may be a defect's, lie within 0.5 eV, and the levels there are smeared by 0.05 eV. A mode's diffusivity sums its couplings to the others by the heat flux, and we gave that sum's delta function a Gaussian's standard deviation of 2.2 meV, which is four spacings of the lower half of the modes. The modes have Bose–Einstein statistics, and the structure is frozen at every temperature. Anharmonicity, the long free paths of sound waves, any electrons' heat and a film's interfaces are left out.", "known_error": "It failed its check, and can read far too low. For 17 films of silicon nitride, silicon and carbon at room temperature, it gave a median 0.7 of the measured value, and 0.4 to 1.0 for eight in ten. It told them apart no better than one constant does. Hydrogenated silicon came out at a third of the measured value, and a bulk diamond-like carbon at under a tenth. Three carbon films read 0.8 to 1.5 at room temperature, and 0.4 to 0.9 at 100 K.", "cautions": ["Some of these results are doubtful; see the notes after them."], "at_300_k_w_per_m_k": 1.2, "along_x_y_and_z_at_300_k_w_per_m_k": [1.57, 0.947, 1.09], "by_temperature_w_per_m_k": {"100 K": 0.408, "150 K": 0.667, "200 K": 0.886, "250 K": 1.06, "300 K": 1.2, "400 K": 1.41, "500 K": 1.53, "600 K": 1.62}, "notes_on_the_results": {"cautions": ["In this cell, halving or doubling the Gaussian changes the value at 100 K by 16%."]}}, "notes_on_the_results": {"remarks": ["2 of the 6 melts ended with crystallites or stacked layers, and are left out."]}, "run_times": ["r²SCAN+rVV10 relaxation, perturbation theory and Allen–Feldman sums in our DFT code (100 atoms): 374 s on 16 vCPUs (AMD EPYC)."]}